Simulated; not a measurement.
{"formula": "Ti5MnFe6", "space_group": "Immm", "property": "relaxed structure and formation energy", "method": {"name": "r²SCAN", "program": "dft", "known_error": "On magnetic metals in our tests, it missed measured formation enthalpies by 0.08 eV per atom and volumes by 2% on average. Its competing phases and elements may have used any of our builds. Put on one zero, their energies agreed within 0.13 meV per atom in nine of ten, but about one magnetic run in fifty ended in another state."}, "notes": ["A learned potential took the relaxation's first steps, and DFT finished it. No distortion of lower symmetry was looked for, except any that an order of spins or orbitals brings, so the crystal may be unstable against one.", "The hull is built from a list of measured and predicted phases of these elements, in the same method. Most of those were relaxed by a learned potential and then loosely by DFT, which in a few left the potential's cell as it was.", "In our tests the cohesive energies of 22 transition metals missed by 0.4 eV per atom on average, and a compound carries its elements' errors in proportion.", "The states at the Fermi level are averaged over about 0.1 eV.", "A label such as Ti1 counts that element's sites, in the structure's order.", "The formation energy is relative to ω-Ti (lower in r²SCAN than its usual form), antiferromagnetic δ-Mn (lower in r²SCAN than its usual form) and ferromagnetic bcc Fe.", "Our list of phases has no other structure of this formula, so none was compared.", "r²SCAN puts the magnetic metals Cr, Fe and Co too low in energy beside many of their compounds, so one that has been made can seem unstable, most of all where that element is among its competing phases. In our tests, the formation energies of CoSb, Co₂P, Zr₂Co, HfCo₂, FeGe, FeSi and Cr₃Si lay about 0.1 to 0.2 eV per atom above measured ones, but those of Pt's alloys with Cr or Fe (CrPt₃, FePt, FePt₃ and Fe₃Pt) lay about as far below.", "r²SCAN can give a metal moments that are too large, or that the real one lacks, and can choose the wrong order."], "values": {"formation_energy_eV_per_atom": -0.144, "energy_above_hull_meV_per_atom": 65, "cohesive_energy_eV_per_atom": 4.7, "band_gap_eV": 0.0, "states_at_fermi_level_per_eV_per_atom": 0.86, "unenhanced_sommerfeld_coefficient_mJ_per_K2_per_mol_of_atoms": 2.03, "density_g_per_cm3": 6.49, "volume_Å3_per_atom": 13.43, "magnetic_order": "ferrimagnetic", "kind_of_order_is_decided_in_this_method": true, "net_moment_μB_per_formula_unit": 8.26, "dimensions_of_bonding": 3, "is_polar": false, "nearest_neighbours_Å": {"Ti–Fe": 2.53, "Mn–Fe": 2.6}, "neighbours": {"Ti1": "8 Fe (4 at 2.57 and 4 at 2.59 Å), 4 Ti at 3.01 Å and 2 Mn at 3.01 Å", "Ti2": "8 Fe (2 at 2.53, 4 at 2.60 and 2 at 2.67 Å), 2 Mn at 2.91 Å and 4 Ti (2 at 3.02 and 2 at 3.03 Å)", "Ti3": "8 Fe (2 at 2.57, 4 at 2.59 and 2 at 2.60 Å) and 6 Ti (2 at 3.01, 2 at 3.02 and 2 at 3.03 Å)", "Mn": "8 Fe (4 at 2.60 and 4 at 2.62 Å) and 6 Ti (4 at 2.91 and 2 at 3.01 Å)", "Fe1": "6 Ti (2 at 2.53, 2 at 2.57 and 2 at 2.60 Å), 2 Mn at 2.62 Å and 5 Fe (1 at 2.94 and 4 at 2.99 Å)", "Fe2": "7 Ti at 2.57 to 2.67 Å, 1 Mn at 2.60 Å and 6 Fe (2 at 2.98, 3 at 2.99 and 1 at 3.04 Å)"}, "lowest_mixture_of_other_formulas": [{"formula": "Ti6MnFe5", "space_group": "Cmmm", "share_of_atoms": 0.5, "formation_energy_eV_per_atom": -0.215, "structure_is_from": "Alexandria"}, {"formula": "TiFe2", "space_group": "Fd-3m", "share_of_atoms": 0.438, "formation_energy_eV_per_atom": -0.218, "structure_is_by_analogy": true}, {"formula": "TiMn2", "space_group": "Cmcm", "share_of_atoms": 0.062, "formation_energy_eV_per_atom": -0.107, "structure_is_from": "the Materials Project"}], "energy_above_that_mixture_meV_per_atom": 65}, "structure": {"cell": {"a": 4.222, "b": 6.029, "c": 12.659}, "sites": [["Ti", "2a", 0, 0, 0], ["Ti", "4i", 0, 0, 0.3416], ["Ti", "4j", 0.5, 0, 0.1695], ["Mn", "2d", 0.5, 0, 0.5], ["Fe", "4h", 0, 0.2563, 0.5], ["Fe", "8l", 0, 0.2482, 0.167]], "relaxed_in": "r²SCAN", "before_relaxation": {"source": "a calculated one from the Alexandria database", "space_group": "Immm", "cell": {"a": 4.148, "b": 5.879, "c": 12.421}, "sites": [["Ti", "2a", 0, 0, 0], ["Ti", "4i", 0, 0, 0.3405], ["Ti", "4j", 0.5, 0, 0.1691], ["Mn", "2d", 0.5, 0, 0.5], ["Fe", "4h", 0, 0.2543, 0.5], ["Fe", "8l", 0, 0.2493, 0.1668]]}}, "notes_on_the_results": {"notes": ["The TiFe₂ in the mixture lies 7 meV per atom below a measured form, which is in space group P6_3/mmc (COD 1539904)."]}, "run_times": {"relaxation_and_ground_state": ["The learned potential PET-OMat, first guess at the structure, which DFT may not use (12 atoms): 15 s on 4 vCPUs (AMD EPYC).", "r²SCAN single point (12 atoms, 64 k-points, spin-polarised): 46 s on 4 vCPUs (AMD EPYC).", "r²SCAN single point, 2 runs (12 atoms, spin-polarised, light settings): 23 s (243 k-points) and 43 s (320 k-points) on 16 vCPUs (AMD EPYC).", "r²SCAN relaxation, 8 runs (spin-polarised): from 17 s (12 atoms, 243 k-points, 5 steps) to 4.1 min (48 atoms, 140 k-points, 5 steps) on 16 vCPUs (AMD EPYC), summing to 12 min.", "r²SCAN single point, 29 runs (spin-polarised): from 9 s (12 atoms, 243 k-points, light settings) to 2.0 min (48 atoms, 140 k-points) on 16 vCPUs (AMD EPYC), summing to 19 min.", "r²SCAN relaxation, with its SCF unconverged (48 atoms, 72 k-points, spin-polarised): 15 min on 16 vCPUs (AMD EPYC).", "r²SCAN relaxation (48 atoms, 72 k-points, spin-polarised, 7 steps): 76 min on 32 vCPUs (AMD EPYC).", "r²SCAN single point with band energies (12 atoms, 540 k-points, bands at 210 k-points, spin-polarised): 46 s on 16 vCPUs (AMD EPYC).", "Together these used 54 vCPU-hours."]}}